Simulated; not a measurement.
{"formula": "KNaCe2Se4", "space_group": "P2/m", "property": "refractive index and optical absorption", "method": {"name": "r²SCAN+rVV10 by independent particles, moved to HSE06's gap, without excitons, local fields, phonons or spin–orbit coupling", "program": "dft", "known_error": "We have no test on magnets, and in our tests on 54 other crystals with direct gaps over 1.2 eV, it missed the refractive index measured below the gap by 3% on average."}, "notes": ["Spin–orbit coupling, which is left out, splits a partly filled f shell, and may change the gap and this spectrum markedly.", "The onsets share the error of HSE06's gap. We have no test on such magnets, and in our tests on 44 magnetic insulators of 3d metals HSE06 missed the measured gap by 0.7 eV on average.", "The remaining notes are on the crystal's structure and ground state.", "r²SCAN leaves the 4f electron of trivalent Ce at the Fermi level, which can make an insulator a metal. A partly filled 4f shell has several states in r²SCAN, and a calculation can end in one that is up to 0.1 eV per atom above the lowest.", "r²SCAN+rVV10 can choose the wrong magnetic order, or give one to a crystal that really has none."], "caution": "Some of these results are doubtful; see the notes after them.", "structure": {"cell": {"a": 7.521, "b": 4.341, "c": 7.653, "beta": 109.2}, "sites": [["K", "1a", 0, 0, 0], ["Na", "1e", 0.5, 0.5, 0], ["Ce", "1f", 0, 0.5, 0.5], ["Ce", "1g", 0.5, 0, 0.5], ["Se", "2m", 0.2461, 0, 0.7271], ["Se", "2n", 0.2622, 0.5, 0.2777]], "relaxed_in": "r²SCAN+rVV10", "starting_structure": "a calculated one from the Alexandria database"}, "values": {"refractive_index_at_long_wavelengths": 2.11, "electronic_permittivity": 4.44, "refractive_index_at_589_nm": 2.18, "refractive_index_at_589_nm_by_polarisation": {"perpendicular to the ab plane": 2.09, "along b": 2.22, "along a": 2.22}, "birefringence_at_long_wavelengths": 0.111, "birefringence_at_589_nm": 0.131, "abbe_number": 21, "onset_of_direct_absorption_at_1_per_μm_eV": 2.99, "onset_above_band_gap_eV": 0.01, "onset_of_direct_absorption_at_10_per_μm_eV": 5.04, "direct_absorption_at_589_nm_per_μm": 0, "efficiency_of_an_ideal_solar_cell_0.5_μm_thick_by_direct_absorption_percent": 3.4}, "ground_state": {"method": "r²SCAN+rVV10", "program": "dft", "energy_above_hull_meV_per_atom": 15, "magnetic_order": "antiferromagnetic", "kind_of_order_is_decided_in_this_method": false}, "notes_on_the_results": {"notes": ["Every transition is moved up by 2.14 eV, which makes the least direct gap 2.99 eV, as in HSE06. That is also its band gap.", "The transition across r²SCAN+rVV10's least direct gap is forbidden or nearly so: its Kane energy 2|p|²/m is under 0.01 eV. The first transition at that point whose mean Kane energy is 1 eV or more lies 2.99 eV higher.", "Some polarisation reaches 1 per μm at 2.99 eV, and at 3.53 eV all of them do, a spread of 0.54 eV. The first polarisation lies along a and the last nearly perpendicular to the ab plane, 85° apart. In between, the strongest absorption falls back to 0.67 per μm, at 3.13 eV.", "Up to 10 eV, the mean ε₂, smoothed by 0.1 eV, has peaks of 0.24 at 3.5 eV, 7.0 at 5.8 eV and 8.8 at 8.5 eV.", "Sunlight (AM1.5G) offers 1.9 mA/cm² above the band gap of 2.99 eV, of which a film 500 nm thick on a mirror, with no reflection at its front, absorbs 1.4. With only the radiative loss of a perfect absorber with that gap, a film's efficiency would be 3.4%. That is as uncertain as the absorption near the edge.", "The shift exceeds the gap that it corrects, so the strength of the absorption near the edge is uncertain. Where that absorption is strong, the index is uncertain too, even at long wavelengths. In a magnet one shift for all transitions is crude, and those within an ion's own shell, which colour many such crystals, are missing. r²SCAN+rVV10 misplaces the f levels of Ce, so the transitions from or to them are unreliable.", "The remaining notes are on the crystal's structure and ground state.", "The magnetic order is undecided, since the lowest states are too close to rank with confidence.", "The gap depends on the order: in r²SCAN+rVV10 and on the same k-points, another state, with a net moment of 2.0 μB per formula unit, has a gap that is 0.07 eV narrower.", "Beside the open 4f shell of trivalent Ce, the gap in r²SCAN+rVV10 usually opens at the 4f levels, and one of this size was typically a third of HSE06's in our tests."]}, "run_times": {"this_property": ["HSE06 single point with band energies, with its SCF unconverged, 2 runs (16 atoms, 20 k-points, bands at 9 k-points, spin-polarised): 2.6 to 5.5 min each on 16 vCPUs (Intel Xeon).", "PBEsol+U single point, 2 runs (16 atoms, 6 k-points, spin-polarised): 49 s to 9.3 min each on 4 vCPUs (Intel Xeon).", "PBEsol+U search for the lowest filling of the orbitals (16 atoms, 6 k-points, spin-polarised, light settings): 2.2 min on 4 vCPUs (Intel Xeon).", "HSE06 single point with band energies (16 atoms, 20 k-points, bands at 9 k-points, spin-polarised): 18 min on 16 vCPUs (Intel Xeon).", "r²SCAN+rVV10 single point with independent-particle optics, 2 runs (16 atoms, 120 k-points, spin-polarised): 3.9 min (1 k-point for the optics, 74 empty bands) and 81 min (131 empty bands, k·p interpolation between the k-points) on 16 vCPUs (Intel Xeon).", "Together these used 31 vCPU-hours."]}}